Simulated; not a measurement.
{"formula": "Mn3B4", "space_group": "Immm", "property": "relaxed structure and ground state", "method": {"name": "r²SCAN+D4", "program": "dft", "in_general": "The crystal is relaxed with density functional theory in a plane-wave PAW code, using r²SCAN+D4, with spin. That is r²SCAN, a meta-GGA functional, with the D4 correction for dispersion forces. DFT starts from a learned potential's guess (PET-MAD or PET-OMat) where that lies near the starting structure, and from the starting structure too where the guess goes far. A few collinear magnetic orders are tried wherever a moment survives, and the relaxation keeps the starting symmetry unless such an order lowers it. All this is at 0 K, for perfectly ordered crystals, without zero-point energy, spin–orbit coupling or a Hubbard U. D4 adds an attraction between pairs of atoms, whose strength goes by their elements, their numbers of neighbours and their estimated charges, and a term for triples. For many elements the pairs' strength can change abruptly with the number of neighbours, which put steps of up to 40 meV per atom in the energies of their measured crystals as we scaled the cells. Such steps turned up with Be, Na, Mg, K, Ca, Cr, Mn, Fe, Co, Ni, Rb, Sr, Tc, Ru, Pd, In, Sn, Cs, Ba, Eu, Re, Os, Tl and Pb, though seldom with some of them. Smaller ones, of up to about 7 meV per atom, also turned up with some of the other elements, most often Mo and W.", "caveats": ["In our tests, without D4, r²SCAN made most magnetic metals' net moments too large, a few by over half. A weak moment can be several times too large, and even a large one may not be real."]}, "notes": ["In our tests, without D4, r²SCAN made most magnetic metals' net moments too large, a few by over half. A weak moment can be several times too large, and even a large one may not be real.", "The dispersion term of r²SCAN+D4 can change abruptly with an atom's number of neighbours. As we scaled measured crystals' cells, this put steps of up to 36 meV per atom in the energies of some with Mn. We didn't check this crystal or its elements' references for such a step. One could make its cell and energy wrong."], "values": {"volume_Å3_per_atom": 8.04, "density_g_per_cm3": 6.14, "formation_energy_eV_per_atom": -0.434, "band_gap_eV": 0.0, "magnetic_order": "ferromagnetic", "net_spin_moment_μB_per_formula_unit": 6.97, "largest_atomic_spin_moment_μB": 2.42}, "structure": {"cell": {"a": 2.936, "b": 2.988, "c": 12.835}, "sites": [["Mn", "2a", 0, 0, 0], ["Mn", "4j", 0.5, 0, 0.1873], ["B", "4i", 0, 0, 0.4334], ["B", "4j", 0.5, 0, 0.3584]], "relaxed_in": "r²SCAN+D4", "starting_structure": "a measured one from the Crystallography Open Database", "before_relaxation": {"space_group": "Immm", "cell": {"a": 2.96, "b": 3.032, "c": 12.86}, "sites": [["Mn", "2a", 0, 0, 0], ["Mn", "4j", 0.5, 0, 0.186], ["B", "4i", 0, 0, 0.443], ["B", "4j", 0.5, 0, 0.371]]}}, "measured": ["Measured at an unlisted temperature: a = 2.960 Å, b = 3.032 Å and c = 12.860 Å (Acta Chemica Scandinavica, 1950; COD 1511484). The relaxed volume is 2.4% smaller. Only the cell is compared, since that entry's coordinates are uncertain."], "notes_on_the_results": {"notes": ["Relaxed Mn₃B₄: space group Immm, 7 atoms in the primitive cell, 8.04 Å³ per atom, 6.14 g/cm³", "Neighbours: Mn1 has 12 B (8 at 2.26 and 4 at 2.35 Å) and 8 Mn (4 at 2.82, 2 at 2.94 and 2 at 2.99 Å). Mn2 has 7 B (2 at 2.15, 4 at 2.17 and 1 at 2.20 Å) and 10 Mn at 2.64 to 2.99 Å. B1 has 3 B (1 at 1.71 and 2 at 1.76 Å) and 6 Mn (2 at 2.15 and 4 at 2.26 Å). B2 has 2 B at 1.76 Å (113° apart) and 7 Mn (4 at 2.17, 1 at 2.20 and 2 at 2.35 Å).", "DFT ends in this structure both from the starting structure and from a learned potential's guess.", "Formation energy: −0.434 eV per atom, from antiferromagnetic δ-Mn (space group Im-3m, not its usual form) and α-rhombohedral B (space group R-3m).", "Magnetism: ferromagnetic, with a net moment of 6.97 μB per formula unit (μ₀M = 1.443 T). The moments within atomic spheres, whose radii are about 0.4 of each atom's shortest bond and so grow with it, are Mn1 2.42, Mn2 2.31, B1 −0.04, B2 −0.08 μB.", "This is the lowest state found from 19 collinear starts. On the structure relaxed from parallel spins, rougher runs with fewer k-points give the states these energies in meV per Mn, by the share of pairs that are opposed: parallel, 0; none of Mn2–Mn2 at 2.64 Å and half of Mn1–Mn2 at 2.82 Å, +38; none of Mn2–Mn2 at 2.64 Å and all of Mn1–Mn2 at 2.82 Å, +47; all of Mn2–Mn2 at 2.64 Å and all of Mn1–Mn2 at 2.82 Å, +146. With each relaxed and with the full k-points, the best other state lies 33 meV per Mn higher. The list leaves out further states, from +76 up.", "Band gap (r²SCAN+D4): none, so it is a metal. Its electrons could fill whole bands, but these overlap the next by at least 1.81 eV. The density of states at the Fermi level, averaged over about 0.1 eV, is 0.27 per eV per atom. Its spin polarisation is 7%, in favour of the majority spin."]}, "run_times": {"this_calculation": ["r²SCAN+D4 single point, 12 runs: from 5 s (7 atoms, 160 k-points, spin-polarised) to 20 s (14 atoms, 288 k-points, spin-polarised, light settings) on 4 vCPUs (AMD EPYC), summing to 1.7 min.", "r²SCAN+D4 single point, 12 runs (spin-polarised): from 5 s to 18 s (both of those: 14 atoms, 288 k-points, light settings) on 16 vCPUs, summing to 1.9 min.", "r²SCAN+D4 relaxation, 5 runs (spin-polarised): from 6 s (7 atoms, 675 k-points, 6 steps) to 13 s (14 atoms, 324 k-points, 6 steps) on 16 vCPUs (AMD EPYC), summing to 44 s.", "r²SCAN+D4 relaxation (7 atoms, 243 k-points, spin-polarised, 6 steps): 10 s on 4 vCPUs (AMD EPYC).", "r²SCAN+D4 single point (7 atoms, 160 k-points, spin-polarised): 8 s on 4 vCPUs (AMD EPYC).", "r²SCAN+D4 single point with band energies (7 atoms, 1,600 k-points, bands at 623 k-points, spin-polarised): 10 s on 16 vCPUs (AMD EPYC).", "Together these used 53 vCPU-minutes."]}}